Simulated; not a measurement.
{"step": "CH3C(O)2CHC(C)O* + O* → CH3C(O)2CC(C)O* + OH*", "face": "Mo(110)", "about": "Part of a network of reactions for the thermal atomic layer deposition of Mo on itself. The slab was cut from the crystal at rev-vdW-DF2's lattice (a = 3.149 Å), and is 6.7 Å thick, with its lowest 50% of atoms held. In rev-vdW-DF2's tests of this slab with Cl, CO and an adatom, a finer k-mesh than the energies' moved an energy of adsorption by up to 0.03 eV (1.5%), a wider cell (where the site was the same) by 0.02 eV (0.8%), and more held layers by 0.02 eV (0.9%), where the percentages are of those energies' mean size. ", "method": "Plane-wave PAW DFT in our DFT code. rev-vdW-DF2 made the structures and vibrations, from starts that learned potentials proposed, and r²SCAN+rVV10, optB88-vdW and RPBE are single points on those structures. optB88-vdW is close kin to rev-vdW-DF2, so their agreement shows little, and RPBE has no dispersion, so it binds large fragments too weakly. A star marks what is adsorbed. Each fragment is alone in its cell on a clean face, where a film that grows is crowded and rough. Energies are electronic, with no zero-point energy unless they say so. The slab is Mo64, with its lowest 32 atoms held, in a cell of 1.12 nm² by 25 Å, with a dipole correction. Its k-mesh is 2×2 shifted for structures and 3×3 for energies, which are extrapolated from a Gaussian smearing of 0.2 eV. Each energy had a search for lower electronic states. rev-vdW-DF2's also tested for a magnet, and the other methods have spin only where it found one. Wavenumbers are with the slab held still, so by the reduced mass the stretch of a bond to one of its atoms is too low, by up to about half where that atom is much the lighter. Reactants and products are each at their lowest found, and apart, from runs that aren't among those timed here. Atoms count as bonded within 1.22 times the sum of their covalent radii plus 0.1 Å, and hollows of different stacking aren't told apart.", "search": "The learned potential PET-MAD began 18 scans and 40 guesses with the bonds half made, and refined the lowest, which it also tried at 24 other places. Another learned potential climbed from 32 copies of the lowest tops. DFT tried 2 of the lowest paths, and a lower one may exist. Moves between sites and conformers are taken to be faster than the step. One calculator jumped between all these structures, which is the likely cause of any warning on its trajectory's energy.", "known_errors": ["Against 15 barriers of small molecules on Ru, Rh, Ir and NiAl, derived from measurements (three are those of functionals that match molecular beams, one of them RPBE), the mean absolute error was 0.41 eV (46% of the mean size) in rev-vdW-DF2, 0.50 (55%) in r²SCAN+rVV10, 0.35 (39%) in optB88-vdW and 0.16 (18%) in RPBE. On average rev-vdW-DF2 put the 7 from the gas 0.56 eV (77%) too low, the 5 splittings on the surface 0.29 eV (31%) too low and the 3 recombinations 0.28 eV (22%) too high. In rev-vdW-DF2, 29 differences between them of over 0.2 eV (0.87 on average) were 58% off, and 86% had the right sign. So rev-vdW-DF2 missed our pass mark (0.2 eV and 25%, with differences under 50% off and 85% right in sign). RPBE met it. Trends between faces are barely tested. No measured case had a halogen, a precursor or a large ligand, or was on Mo or a silicide.", "A random 162 steps were searched again on PET-MAD alone, about three times as hard and from another seed. In rev-vdW-DF2 its top was over 0.1 eV lower (about 14% of a typical barrier) in 24, and that much higher in 11. Only 10 of the lower ones were converged saddles that lead to the products, and those were at most 0.5 eV lower.", "As a test of the program alone, VASP made r²SCAN+rVV10 single points on the same structures for 1099 steps of smaller fragments without spin. Its barriers differed from our DFT code's by a mean 0.004 eV (0.6% of their mean size), and by at most 0.03."], "outcome": "The top is a saddle that was converged on DFT's forces, with a negative curvature along its mode. DFT relaxations from its two sides gave the structures before and after it. Those could stop at 0.05 eV/Å, so either may be a shelf and no true minimum.", "top_above_the_reactants_eV": {"rev-vdW-DF2": 2.1, "r²SCAN+rVV10": 2.09, "optB88-vdW": 2.19, "RPBE": 2.2, "range": "0.11 eV, 5% of their mean size (0.10 eV without RPBE)"}, "reaction_energy_eV": {"rev-vdW-DF2": 1.37, "r²SCAN+rVV10": 1.4, "optB88-vdW": 1.41, "RPBE": 1.32, "range": "0.09 eV, 7% of their mean size (0.04 eV without RPBE)", "signs": "agree"}, "rates": {"about": "By transition-state theory, at kT/h over the highest in free energy of the top and the two sides, with no tunnelling, diffusion or count of equivalent paths. Where two fragments meet, a constant is per site, and is to be multiplied by both coverages. The adsorbate's atoms vibrate harmonically on a rigid slab, with imaginary modes and those under 50 cm⁻¹ raised to that, which understates the entropy of what is loosely bound.", "°C": [200, 300, 400], "forward": {"rev-vdW-DF2_zero_point_change_to_the_top_eV": -0.16, "rev-vdW-DF2_prefactor_over_the_top_at_300_°C_per_s": "9.5e+12", "log10_rate_constant_per_s": {"rev-vdW-DF2": [-7.7, -4.0, -1.4], "r²SCAN+rVV10": [-7.6, -3.9, -1.4], "optB88-vdW": [-8.7, -4.9, -2.1], "RPBE": [-8.8, -4.9, -2.2], "range": [1.2, 1.0, 0.8], "range_without_RPBE": [1.1, 1.0, 0.7]}}, "backward": {"rev-vdW-DF2_zero_point_change_to_the_top_eV": -0.12, "rev-vdW-DF2_prefactor_over_the_top_at_300_°C_per_s": "4.8e+12", "log10_rate_constant_per_s": {"rev-vdW-DF2": [6.2, 7.4, 8.2], "r²SCAN+rVV10": [6.6, 7.7, 8.4], "optB88-vdW": [5.6, 6.8, 7.7], "RPBE": [4.6, 6.0, 7.0], "range": [2.0, 1.7, 1.4], "range_without_RPBE": [1.0, 0.9, 0.7]}}}, "in_rev-vdW-DF2": {"apart": {"CH3C(O)2CHC(C)O*": "C to 4 Mo; C to 2 Mo; O to 2 Mo (×3); C to 1 Mo", "O*": "O to 3 Mo", "CH3C(O)2CC(C)O*": "C to 3 Mo; C to 2 Mo (×2); O to 2 Mo (×2); O to 1 Mo", "OH*": "O to 3 Mo"}, "along_the_path": {"before": {"eV_against_the_top_on_the_structures_mesh": -1.64, "parting_C4–H5_Å": 1.09, "forming_H5–O13_Å": 2.41, "bonded": "C to 3 Mo (×2); O to 2 Mo (×3); C to 1 Mo; O to 3 Mo"}, "top": {"eV_against_the_top_on_the_structures_mesh": 0.0, "parting_C4–H5_Å": 1.64, "forming_H5–O13_Å": 1.14, "bonded": "C to 3 Mo (×2); O to 2 Mo (×3); C to 2 Mo; O to 3 Mo"}, "after": {"eV_against_the_top_on_the_structures_mesh": -0.66, "parting_C4–H5_Å": 4.49, "forming_H5–O13_Å": 0.97, "bonded": "C to 3 Mo (×3); O to 2 Mo (×3); O to 3 Mo"}}, "at_the_top": {"bonds_to_the_slab_Å": {"C1–Mo(s)": [2.01, 2.19, 2.23], "C2–Mo(s)": [2.4, 2.5, 2.61], "O3–Mo(s)": [2.15, 2.2], "C4–Mo(s)": [2.28, 2.6], "O11–Mo(s)": [2.09, 2.21], "O12–Mo(s)": [2.11, 2.14], "O13–Mo(s)": [2.11, 2.13, 2.28]}, "own_bonds_Å": {"C1–C2": 1.43, "C2–O3": 1.41, "C2–C4": 1.43, "C4–C6": 1.53, "C6–C7": 1.51, "C6–O11": 1.45, "C6–O12": 1.47, "H5–O13": 1.14}, "bader_charge_e": -3.77, "bader_charges_e": {"C1": -0.81, "C2": 0.36, "O3": -1.03, "C4": -0.5, "C6": 0.81, "C7": 0.04, "O11": -1.06, "O12": -1.02, "O13": -1.15}, "work_function_eV": {"clean": 4.84, "with_it": 4.59}, "d_band_centre_of_the_bonded_atoms_when_clean_eV": -0.21, "largest_move_of_a_slab_atom_Å": 0.2, "wavenumbers_cm-1": "1020i 123 169 186 219 230 260 309 316 332 364 402 425 446 462 474 485 510 588 612 629 655 708 789 827 915 1039 1062 1105 1132 1185 1275 1350 1397 1422 1422 2958 3037 3039", "structure_Å": "C1 0.00 0.00 1.37; C2 1.02 -0.86 1.90; O3 2.28 -0.26 1.78; C4 0.88 -2.28 1.93; H5 -0.73 -2.58 1.95; C6 2.03 -3.21 2.34; C7 2.21 -3.36 3.83; H8 3.06 -4.03 4.03; H9 2.42 -2.37 4.28; H10 1.30 -3.77 4.27; O11 1.87 -4.50 1.71; O12 3.30 -2.79 1.72; O13 -1.73 -2.65 1.40; Mo(s) -1.23 0.95 0.09; Mo(s) -0.19 -1.70 0.01; Mo(s) 1.56 0.93 0.08; Mo(s) 2.61 -1.60 0.13; Mo(s) 0.66 -4.31 0.02; Mo(s) 3.46 -4.27 0.19; Mo(s) -1.97 -4.25 0.06; Mo(s) -3.01 -1.62 0.05"}}, "run_times": ["a search for a fragment's poses with the learned potential PET-MAD (76 atoms): 609 s on 16 vCPUs (AMD EPYC).", "a search for a step's saddles with the learned potential PET-MAD (77 atoms): 955 s on 16 vCPUs (AMD EPYC).", "rev-vdW-DF2 search for a saddle and its ends in our DFT code, with the learned potential PET-MAD choosing the steps (77 atoms): 1,592 s on 16 vCPUs (Intel Xeon).", "rev-vdW-DF2 relaxation of a slab in our DFT code (64 atoms): 29 s on 16 vCPUs (AMD EPYC).", "rev-vdW-DF2 single point on a slab in our DFT code, with a search for lower electronic states, 3 runs (64 to 77 atoms): 20 to 472 s each on 16 vCPUs (AMD EPYC).", "r²SCAN+rVV10 single point on a slab in our DFT code, with a search for lower electronic states, 2 runs (64 to 77 atoms): 166 to 217 s each on 16 vCPUs (AMD EPYC, Intel Xeon).", "optB88-vdW single point on a slab in our DFT code, with a search for lower electronic states, 2 runs (64 to 77 atoms): 41 to 59 s each on 16 vCPUs (AMD EPYC).", "RPBE single point on a slab in our DFT code, with a search for lower electronic states, 2 runs (64 to 77 atoms): 45 to 208 s each on 16 vCPUs (AMD EPYC, Intel Xeon).", "searches for saddles and their ends with a learned potential, and not DFT (77 atoms): 21 s on one shared H100.", "rev-vdW-DF2 force constants of an adsorbate by finite differences in our DFT code, 3 runs (77 atoms): 426 to 527 s each on 16 vCPUs (AMD EPYC)."]}